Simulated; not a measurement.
{"property": "XPS core-level shifts at a defect", "host": "tetragonal SrTiO₃", "formula": "SrTiO3", "space_group": "I4/mcm", "defect": "Mg on a site of Ti next to an interstitial H", "symbol": "Mg_Ti–H_i(-1)", "charge": -1, "series": ["Core-level shifts of Mg in tetragonal SrTiO₃", "Core-level shifts of the host's atoms around a guest on a site of Ti next to an interstitial H in tetragonal SrTiO₃"], "method": "Every value is calculated by DFT, and not measured, in the plane-wave PAW program VASP 6.6.1. The cell has 130 sites, on a lattice from r²SCAN in our DFT code, with one mean-value k-point, a cutoff of 410 eV and the PAW files H, Mg_GW, O, Sr_sv and Ti_sv. The start is the lowest state of this charge in an earlier search of many sites, shapes and spins, in r²SCAN and HSE06. Its relaxation is in the meta-GGA r²SCAN, as a closed shell. That state's bonds, charges and core levels are used to choose at most three atoms, within 5.5 Å of the defect. On that structure, r²SCAN, the screened hybrid HSE06 and the GGA PBEsol give each one's binding energy as the difference of two total energies (ΔSCF), without and with a whole core hole. Its electron leaves the cell, the valence electrons relax, and the atoms and the other core electrons are held. The hole has no spin, and there is no spin–orbit coupling. Such an energy holds a constant of the PAW file, so only its shift is given, from a reference in the same supercell. Our own code aligns each cell with the perfect one by its far atoms' core levels, and takes out the potential of a charged defect's images, as Kumagai and Oba's point charges (Phys. Rev. B 89, 195205) in the crystal's calculated static permittivity. Bader charges are from critic2, with the smooth valence density summed in the whole density's basins, so they can differ from all-electron ones. The warm-ups start from neutral atoms' density, which in a charged cell draws a harmless warning from VASP's mixer (BRMIX).", "definitions": "A positive shift is to a higher binding energy. It's that between two peaks of one sample, with one Fermi level, in the limit of few defects. A defect that moves the Fermi level also moves all the peaks together, which isn't counted. A charged defect's own potential is counted, with no screening by free carriers or by a nearby defect of the other sign. The initial-state part is from the Kohn–Sham core level in the ground state, and the screening part is the rest, which is negative where the electrons screen the hole better than at the reference. The final state is the one that an SCF with a closed shell reached, and there are no satellites, widths or intensities. Few atoms lie beside a dilute defect, so a shift doesn't show that its peak could be seen. A small v is a vacancy.", "lab_check": "This method missed its lab check, whose mark was a mean miss of 25%. On 36 shifts of a host's atom with one or two known bonds changed, r²SCAN's mean miss was 0.63 eV, or 56% of the measured shifts' mean size (59% in HSE06 and 52% in PBEsol). Of the 34 that were measured at 0.3 eV or more, it gave 33 the right sign and 1 almost no shift, but it gave the smaller shift of Si–H in silicon the wrong sign. All are lines of O, C, Si, Ge or As, so no metal's line was checked, and none was measured at a lone defect in a bulk crystal. They are of the same bond at a surface, at an interface or in a film, where its strain, screening and charge differ. Our shift was too large in 13 of the 14 where our defect was charged (mostly O–H), and too small in 15 of the 22 where it was neutral. On 6 shifts between two forms of a guest, mostly in heavily doped or implanted samples, r²SCAN's mean miss was 2.55 eV (89%), with every sign right. Most of that miss is from two shifts in SiO₂ between forms of opposite charge, which it made about 2.5 times too large.", "known_error": "In our tests in r²SCAN, a cell about twice as large moved 35 shifts at 16 charged defects by a mean 0.02 eV (1.5% of their mean size) and at most 0.08, and 12 shifts at 6 neutral ones by a mean 0.04 eV (6%) and at most 0.15, at a deep defect in silicon. A cutoff of 600 eV with harder PAW files for the light elements moved 20 shifts by a mean 0.01 eV (0.7%). Like atoms' core levels in the perfect cells differ by up to 0.04 eV, and mostly by under 0.01, so a shift of under 0.1 eV means little. Searching 61 defects again, with three times the random moves, found a lower state at 7 of their 183 stable charges (4%).", "notes": ["H has no core level.", "In our test on one pair of gas molecules, the frozen core of this PAW file for Mg made the Mg 2p shift 13% larger than all-electron ΔSCF's in PySCF."], "lines": [{"line": "Mg 2p", "atom": "Mg1", "which": "the defect's own Mg", "neighbours_in_r²SCAN": "6 O at 1.95 to 2.08 Å and 1 H at 1.98 Å", "Bader_charge_in_r²SCAN_e": 1.67, "against": "the line of Mg_Ti(-2) in the same crystal", "shift_eV": {"r²SCAN": 0.18, "HSE06": 0.18, "PBEsol": 0.16}, "agreement_between_methods": "The three methods agree on the sign. They span 0.02 eV, or 12% of their mean size.", "parts_in_r²SCAN_eV": {"initial_state": 0.19, "screening": -0.01}, "alignment_and_images_included_in_r²SCAN_eV": 0.03, "reference_sites_in_r²SCAN": [{"neighbours": "6 O at 2.02 to 2.03 Å", "Bader_charge_e": 1.67}]}, {"line": "O 1s", "atom": "O3", "which": "an O that is bonded to H, and is on or near a site of its own, 1.0 Å from the nearest part of the defect", "neighbours_in_r²SCAN": "1 H at 0.98 Å, 1 Mg at 2.08 Å, 1 Ti at 2.08 Å and 4 Sr at 2.63 to 3.00 Å", "Bader_charge_in_r²SCAN_e": -1.4, "against": "the line of O on the same kind of site in the perfect crystal", "shift_eV": {"r²SCAN": 1.88, "HSE06": 1.85, "PBEsol": 1.71}, "shift_from_the_mean_line_of_all_its_sites_eV": {"r²SCAN": 1.89, "HSE06": 1.86, "PBEsol": 1.72}, "agreement_between_methods": "The three methods agree on the sign. They span 0.17 eV, or 9% of their mean size.", "parts_in_r²SCAN_eV": {"initial_state": 0.81, "screening": 1.07}, "alignment_and_images_included_in_r²SCAN_eV": -0.04, "reference_sites_in_r²SCAN": [{"share": 0.67, "neighbours": "2 Ti at 1.96 Å and 4 Sr at 2.67 to 2.85 Å", "Bader_charge_e": -1.31, "shift_from_the_mean_eV": 0.0}, {"is_this_atom's": true, "share": 0.33, "neighbours": "2 Ti at 1.96 Å and 4 Sr at 2.76 Å", "Bader_charge_e": -1.31, "shift_from_the_mean_eV": 0.01}]}, {"line": "Sr 3d", "atom": "Sr11", "which": "the Sr whose bonds the defect changes most, or one of several such, which is on or near a site of its own, 2.4 Å from the nearest part of the defect", "neighbours_in_r²SCAN": "1 H at 2.43 Å and 12 O at 2.57 to 3.00 Å", "Bader_charge_in_r²SCAN_e": 1.61, "against": "the line of Sr in the perfect crystal", "shift_eV": {"r²SCAN": -0.03, "HSE06": -0.03, "PBEsol": -0.03}, "agreement_between_methods": "The three methods agree that it's within 0.1 eV of zero. They span 0.00 eV.", "parts_in_r²SCAN_eV": {"initial_state": 0.01, "screening": -0.04}, "alignment_and_images_included_in_r²SCAN_eV": -0.04, "reference_sites_in_r²SCAN": [{"neighbours": "12 O at 2.67 to 2.85 Å", "Bader_charge_e": 1.63}]}], "structure_in_r²SCAN": {"shape": "One Mg lies on a 6-fold site of Ti, with 6 O at 1.95 to 2.08 Å and 1 H at 1.98 Å. One H lies between the sites, with 1 O at 0.98 Å. Those two atoms are 1.98 Å apart.", "largest_force_eV_per_Å": 0.02, "triplet_above_the_closed_shell_at_this_structure_and_k_point_eV": 2.69, "nearest_and_most_shifted_atoms": {"columns": "atom, x, y and z (Å from the defect's middle), Bader charge (e), and initial-state shift (eV; Mg 2p, O 1s, Sr 3d and Ti 2p) from its own site in the perfect crystal, or for one of the defect's own atoms from its reference", "rows": ["Mg1 0.291 0.294 0.898 +1.67 +0.19", "H2 -0.291 -0.294 -0.898 +0.60 –", "O3 0.377 0.366 -1.176 -1.40 +0.81", "O4 -1.137 -1.138 0.453 -1.34 -0.17", "O5 0.093 0.114 2.832 -1.34 -0.32", "O6 1.695 1.698 0.976 -1.34 -0.36", "O7 1.685 -1.163 0.823 -1.33 -0.32", "O8 -1.160 1.694 0.791 -1.33 -0.31", "O9 -1.112 -1.113 -2.896 -1.32 -0.04", "Sr10 0.302 -2.622 -1.224 +1.61 +0.00", "Sr11 -2.624 0.303 -1.217 +1.61 +0.01", "Ti12 0.238 0.240 -3.252 +2.27 -0.13", "O13 -1.146 1.625 -3.124 -1.31 +0.02", "O14 1.625 -1.126 -3.145 -1.31 +0.02", "Sr15 0.273 3.015 2.712 +1.62 +0.05", "Sr16 3.019 0.264 2.711 +1.62 +0.04", "Ti17 2.999 2.974 0.762 +2.28 -0.27", "Ti18 2.978 -2.457 0.746 +2.27 -0.29", "Ti19 -2.458 2.984 0.735 +2.28 -0.27"]}, "references": {"Mg_Ti(-2)": "One Mg lies on a 6-fold site of Ti, with 6 O at 2.02 to 2.03 Å."}, "primitive_cell_Å": ["-5.5178 0.0000 0.0000", "0.0000 -5.5178 0.0000", "2.7589 2.7589 3.9129"], "supercell_matrix": [[-2, 1, 0], [-1, -1, 1], [2, 1, 3]], "nearest_image_Å": 12.3}, "run_times": ["r²SCAN relaxation in VASP, with core levels and a triplet's single point, 2 runs (130 to 131 atoms): 937 to 1,095 s each on 16 vCPUs (AMD EPYC, Intel Xeon).", "r²SCAN relaxation of the perfect cell in VASP, with core levels and Bader charges (130 atoms): 259 s on 16 vCPUs (AMD EPYC).", "r²SCAN single point in VASP, and its Bader charges in critic2, 3 runs (130 to 131 atoms): 199 to 336 s each on 16 vCPUs (AMD EPYC, Intel Xeon).", "r²SCAN single points without a core hole and with each, in VASP, from a semilocal warm-up, 4 runs (130 to 131 atoms): 279 to 1,066 s each on 16 vCPUs (AMD EPYC).", "HSE06 single point without a core hole, in VASP, from a semilocal warm-up, 3 runs (130 to 131 atoms): 987 to 1,462 s each on 16 vCPUs (AMD EPYC).", "HSE06 single point with a core hole, in VASP, from a semilocal warm-up, 7 runs (130 to 131 atoms): 908 to 1,293 s each on 16 vCPUs (AMD EPYC, Intel Xeon).", "PBEsol single points without a core hole and with each, in VASP, from a semilocal warm-up, 4 runs (130 to 131 atoms): 167 to 494 s each on 16 vCPUs (AMD EPYC, Intel Xeon).", "PBEsol single point without a core hole, in VASP, from a semilocal warm-up (130 atoms): 203 s on 16 vCPUs (AMD EPYC)."]}